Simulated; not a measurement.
{"formula": "CdUO4", "space_group": "Cmmm", "property": "Seebeck coefficient against doping and temperature", "of": {"carriers": "holes"}, "method": {"name": "Boltzmann equation at a constant relaxation time, on r²SCAN's bands with spin–orbit coupling", "program": "The DFT code and BoltzTraP2 26.3.1", "known_error": "In our only tests with gaps over 1 eV in r²SCAN, on three oxides and TiCoSb, whose gaps reach 2.2 eV, it fell short of all 14 measured coefficients, typically by a third."}, "notes": ["BoltzTraP2 interpolated the bands from 135 k-points that symmetry leaves distinct, and misses further points near the edges by about 1 meV.", "Each mass is that of one parabolic band with as many holes and the same conductivity or Seebeck coefficient.", "The values without an axis are for grains of all orientations side by side.", "While one sign of carrier conducts, the coefficient depends on how the relaxation time changes with energy, and not on its length. The second set of values has scattering in proportion to the density of states, which in doped crystals missed measurements by more, nearly always falling short, and sometimes had the wrong sign.", "Doping only moves the Fermi level in the static crystal's bands, which is crude at 10²¹ per cm³. Phonon drag and polarons are left out, and whether the crystal can be so doped or so heated isn't calculated.", "The remaining notes are on the crystal's structure and ground state.", "Where empty 5f levels set the gap, that in r²SCAN can be far narrower than a hybrid functional's, and we haven't tested it against measurement.", "With spin–orbit coupling a gap in r²SCAN is usually too narrow, so it needn't be nearer the real one than the gap without."], "caution": "Some of these results are doubtful; see the notes after them.", "values": {"net_doping_per_cm3": [1e+18, 1e+19, 1e+20, 1e+21], "seebeck_coefficient_microvolt_per_K": {"300 K": [770, 572, 374, 175], "600 K": [820, 621, 423, 223], "900 K": [845, 647, 448, 249]}, "seebeck_coefficient_with_scattering_by_density_of_states_microvolt_per_K": {"300 K": [754, 556, 358, 166], "600 K": [810, 611, 413, 214], "900 K": [844, 646, 448, 250]}, "seebeck_coefficient_by_axis_microvolt_per_K": {"a": {"300 K": [758, 560, 362, 164], "600 K": [814, 615, 417, 219], "900 K": [862, 665, 466, 271]}, "b": {"300 K": [760, 562, 363, 161], "600 K": [802, 603, 405, 204], "900 K": [831, 633, 435, 236]}, "c": {"300 K": [778, 580, 382, 184], "600 K": [828, 630, 431, 232], "900 K": [847, 650, 451, 250]}}, "conductivity_over_relaxation_time_1e18_per_ohm_m_s": {"300 K": [0.0053, 0.053, 0.53, 5.2], "600 K": [0.0046, 0.046, 0.46, 4.4], "900 K": [0.0039, 0.039, 0.39, 3.7]}, "conductivity_over_relaxation_time_by_axis_1e18_per_ohm_m_s": {"a": {"300 K": [0.0016, 0.016, 0.16, 1.5], "600 K": [0.0013, 0.013, 0.13, 1.2], "900 K": [0.0011, 0.011, 0.11, 1.1]}, "b": {"300 K": [0.005, 0.05, 0.49, 4.7], "600 K": [0.0038, 0.038, 0.37, 3.5], "900 K": [0.003, 0.03, 0.29, 2.8]}, "c": {"300 K": [0.0093, 0.093, 0.93, 9.3], "600 K": [0.0086, 0.086, 0.86, 8.5], "900 K": [0.0075, 0.075, 0.75, 7.3]}}, "undoped_seebeck_coefficient_microvolt_per_K": {"900 K": 526}, "undoped_seebeck_coefficient_with_scattering_by_density_of_states_microvolt_per_K": {"900 K": 679}, "undoped_seebeck_coefficient_by_axis_microvolt_per_K": {"a": {"900 K": 914}, "b": {"900 K": 985}, "c": {"900 K": 357}}, "undoped_conductivity_over_relaxation_time_1e18_per_ohm_m_s": {"900 K": 9.8e-05}, "undoped_conductivity_over_relaxation_time_by_axis_1e18_per_ohm_m_s": {"a": {"900 K": 2.3e-05}, "b": {"900 K": 5.9e-05}, "c": {"900 K": 0.00021}}, "undoped_carriers_of_each_sign_per_cm3": {"900 K": 1.8e+16}, "fermi_level_below_the_valence_band_top_eV": {"300 K": [-0.17, -0.11, -0.05, 0.02], "600 K": [-0.39, -0.27, -0.15, -0.03], "900 K": [-0.63, -0.45, -0.27, -0.08]}, "conductivity_mass_in_electron_masses": {"300 K": [5.3, 5.3, 5.3, 5.4], "600 K": [6.2, 6.2, 6.2, 6.4], "900 K": [7.3, 7.3, 7.3, 7.6]}, "seebeck_mass_in_electron_masses": {"300 K": [8.6, 8.5, 8.5, 7.7], "600 K": [6.2, 6.2, 6.2, 5.9], "900 K": [5.1, 5.1, 5.1, 4.8]}, "highest_power_factor_over_relaxation_time_1e10_W_per_m_K2_s": {"300 K": 16, "600 K": 22, "900 K": 23}, "doping_at_that_power_factor_per_cm3": {"300 K": 1e+21, "600 K": 1e+21, "900 K": 1e+21}, "seebeck_coefficient_at_that_power_factor_microvolt_per_K": {"300 K": 178, "600 K": 223, "900 K": 249}, "gap_of_these_bands_eV": 1.9}, "structure": {"cell": {"a": 6.871, "b": 7.059, "c": 3.526}, "sites": [["Cd", "2a", 0, 0, 0], ["U", "2c", 0.5, 0, 0.5], ["O", "4h", 0.217, 0, 0.5], ["O", "4i", 0, 0.32, 0]], "relaxed_in": "r²SCAN", "starting_structure": "a measured one from the Crystallography Open Database"}, "ground_state": {"method": "r²SCAN", "program": "dft", "energy_above_hull_meV_per_atom": 0, "magnetic_order": "none"}, "notes_on_the_results": {"notes": ["The holes are so heavy that they may hop rather than move in bands, which the calculation assumes.", "The bands have a gap of 1.90 eV, against a gap of 2.20 eV without spin–orbit coupling. r²SCAN puts empty f bands too low and filled ones too high, so these results would be unreliable if the narrow f bands of U lay near a band edge, which this calculation doesn't tell.", "Within 0.3 eV of their top, the valence bands have maxima at a point near k = (0, 0.58, 0) (2 valleys) and at the zone-boundary point k = (0, 0, 0.5) (one valley, 0.12 eV lower). Here k is in the reciprocal axes of the conventional cell. Valleys with a barrier of under 15 meV between them count as one.", "The undoped values hang on the gap, and the coefficient above all on the assumption that electrons and holes have the same relaxation time. At 900 K they hold only for a perfect crystal, since a real one's defects can outnumber so few carriers. At 900 K the coefficient can be tens of μV/K off, since the sums count no state over 18 kT from the Fermi level. At 300 and 600 K the gap is too wide for the sums to give them.", "The highest power factor is sought among the dopings of 10¹⁷ to 10²¹ per cm³ that give the coefficient the carriers' own sign, and leave the Fermi level within 0.5 eV of the gap. At 600 and 900 K it is still rising at one of those limits."]}, "run_times": {"this_property": ["r²SCAN+SOC single point with band energies, 2 runs (6 atoms, 120 k-points): 5 s (bands at 83 k-points) and 10 s (bands at 84 k-points) on 16 vCPUs.", "BoltzTraP2, band interpolation and Boltzmann transport (6 atoms, 7 bands, 135 irreducible k-points): 5 s on 4 vCPUs (AMD EPYC).", "BoltzTraP2, band interpolation and search for valleys (6 atoms, 7 bands, 135 irreducible k-points): 2 s on 4 vCPUs (AMD EPYC).", "Together these used 4.5 vCPU-minutes."]}}